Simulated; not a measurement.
{"formula": "SrPO3F", "space_group": "P2_1/c", "property": "effective masses", "method": {"name": "r²SCAN without spin–orbit coupling or phonons, as the bare bands' conductivity masses, averaged over each edge's carriers at 300 K", "program": "The DFT code and BoltzTraP2 26.3.1"}, "notes": ["A carrier's mass is the harmonic mean over directions.", "The distance to the next band is the least at one k-point, among the states within 0.1 eV of the edge.", "Coordinates of k are in the reciprocal axes of the conventional cell.", "The remaining notes are on the crystal's structure and ground state.", "The gap in r²SCAN is typically 20 to 30% too narrow, by our tests."], "caution": "Some of these results are doubtful; see the notes after them.", "structure": {"cell": {"a": 6.707, "b": 7.118, "c": 8.725, "beta": 128.27}, "sites": [["Sr", "4e", 0.165, 0.1376, 0.271], ["P", "4e", 0.284, 0.6452, 0.1799], ["O", "4e", 0.1154, 0.683, 0.6173], ["O", "4e", 0.1987, 0.0135, 0.741], ["O", "4e", 0.3529, 0.5994, 0.0494], ["F", "4e", 0.4416, 0.2043, 0.1224]], "relaxed_in": "r²SCAN", "starting_structure": "a calculated one from the Materials Cloud three-dimensional crystals database, as copied in the data set Massive Atomic Diversity"}, "values": {"electron_mass_mₑ": 0.49, "electron_masses_by_direction_mₑ": {"at 2° from the normal to the bc plane": 0.46, "at 2° from c": 0.5, "along b": 0.53}, "electron_density_of_states_mass_mₑ": 0.49, "effective_density_of_conduction_states_at_300_K_per_cm3": 8.6e+18, "conduction_bottom_at": "Γ", "distance_to_the_next_conduction_band_eV": 1.77, "hole_mass_mₑ": 9.2, "hole_masses_by_direction_mₑ": {"at 25° from a": 7.3, "along b": 7.4, "at 25° from the normal to the ab plane": 19}, "hole_density_of_states_mass_mₑ": 11, "effective_density_of_valence_states_at_300_K_per_cm3": 9.2e+20, "valence_top_at": "near k = (0.56, 0.03, −0.21)", "distance_to_the_next_valence_band_eV": 0.0}, "ground_state": {"method": "r²SCAN", "program": "dft", "energy_above_hull_meV_per_atom": 0, "magnetic_order": "none"}, "notes_on_the_results": {"on_the_method": {"known_error": "We have no test on bands as narrow as its holes', whose masses depend strongly on the functional, and whose real carriers often hop as small polarons, while in our tests the electrons' masses of 12 semiconductors were 8% off HSE06's."}}, "run_times": {"this_property": ["r²SCAN single point with band energies, 5 runs (24 atoms, 36 k-points): from 8 s (bands at 54 k-points) to 2.0 min (bands at 290 k-points) on 16 vCPUs, summing to 5.0 min.", "r²SCAN single point with band energies (24 atoms, 36 k-points, bands at 1 k-point): 10 s on 4 vCPUs (AMD EPYC).", "BoltzTraP2, band interpolation and Boltzmann transport (24 atoms, 5 bands, 566 irreducible k-points): 4 s on 4 vCPUs (AMD EPYC).", "Together these used 81 vCPU-minutes."]}}